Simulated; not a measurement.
{"formula": "BaZrF6", "space_group": "R-3", "property": "band gap", "method": {"name": "HSE06, without phonons or spin–orbit coupling, but for the values that name the coupling", "program": "dft"}, "notes": ["HSE06's band edges were sought on its k-mesh, at points where the ground state's bands lie at or near their edges, and where its own levels pointed to a narrower gap. So a place that symmetry doesn't fix is usually taken from those bands, and is only rough.", "Coordinates of k are in the reciprocal axes of the conventional cell."], "values": {"band_gap_eV": 8.96, "gap_type": "indirect", "valence_top_at": "near k = (0.06, 0.17, 0.09)", "conduction_bottom_at": "zone-boundary point k = (0.5, 0.5, 0)", "least_direct_gap_eV": 9.12, "least_direct_gap_at": "near k = (0.32, −0.28, 0.92)", "band_gap_with_spin_orbit_eV": 8.95}, "structure": {"cell": {"a": 7.421, "c": 7.487}, "sites": [["Ba", "3a", 0, 0, 0], ["Zr", "3b", 0, 0, 0.5], ["F", "18f", 0.0647, 0.2369, 0.6684]], "relaxed_in": "r²SCAN", "starting_structure": "a calculated one from the Open Quantum Materials Database"}, "ground_state": {"method": "r²SCAN", "program": "dft", "energy_above_hull_meV_per_atom": 37, "band_gap_eV": 7.42, "magnetic_order": "none"}, "notes_on_the_results": {"notes": ["The gap with spin–orbit coupling is HSE06's, less the 0.01 eV that the coupling takes from the gap in r²SCAN on this structure.", "The remaining notes are on the crystal's structure and ground state.", "The crystal lies 37 meV per atom above another structure of this formula, a measured one (COD 2106543) in space group P2_1/c."], "on_the_method": {"known_error": "In our tests on 19 halides to which it gave over 6 eV, HSE06 was 2 eV narrower than the measured gap on average."}}, "run_times": {"this_property": ["HSE06 single point with band energies (8 atoms, 54 k-points, bands at 4 k-points): 14 s on 16 vCPUs (Intel Xeon).", "r²SCAN+SOC single point with band energies (8 atoms, 81 k-points, with a search for the band edges over many further k-points): 7 s on 16 vCPUs (AMD EPYC).", "Together these used 5.6 vCPU-minutes.", "Of these, the runs added for a study of the band edges with spin–orbit coupling (methods run: r²SCAN+SOC) used 1.9 vCPU-minutes.", "A calculation may also rest on runs that weren't added for it."]}}